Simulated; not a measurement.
{"formula": "HfRhPt2", "space_group": "P4/mmm", "property": "Bader charges", "method": {"name": "r²SCAN, with Bader's analysis of the density", "program": "our DFT code", "known_error": "In our tests on over 100 crystals, our DFT code's and VASP's mean charges of an element differed by 0.01 e in the median, and by about 0.3 e at most, in perchlorates, where our DFT code's match a calculation with all the electrons."}, "notes": ["A Bader charge is not an oxidation state: in a salt it's usually smaller, and in an alloy it also counts how the atoms share the space.", "Our own script averages the atoms' charges, and gives any maximum of the density on a bond between two like atoms of a non-metal or metalloid to those atoms.", "Electrons between the atoms, as in an electride, count as an atom's unless the density has a maximum there.", "The values leave out spin–orbit coupling."], "values": {"mean_charges_e": {"Hf": 1.93, "Rh": -0.38, "Pt": -0.77}, "mean_basin_volumes_Å3": {"Hf": 11.4, "Rh": 15.6, "Pt": 17.8}}, "structure": {"cell": {"a": 3.939, "c": 4.035}, "sites": [["Hf", "1a", 0, 0, 0], ["Rh", "1c", 0.5, 0.5, 0], ["Pt", "2e", 0, 0.5, 0.5]], "relaxed_in": "r²SCAN", "starting_structure": "a calculated one from the Alexandria database"}, "ground_state": {"method": "r²SCAN", "program": "our DFT code", "energy_above_hull_meV_per_atom": 0, "magnetic_order": "none"}, "run_times": {"this_property": ["Our DFT code, r²SCAN single point with Bader charges (4 atoms, 3,168 k-points): 28 s on 4 vCPUs (Intel Xeon)."]}}